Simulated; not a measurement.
{"formula": "Sr4Ca2Bi5", "space_group": "Ibam", "property": "Bader charges", "method": {"name": "r²SCAN+rVV10, with Bader's analysis of the density", "program": "our DFT code", "known_error": "In our tests on over 100 crystals, our DFT code's and VASP's mean charges of an element differed by 0.01 e in the median, and by about 0.3 e at most, in perchlorates, where our DFT code's match a calculation with all the electrons."}, "notes": ["Sites are numbered by element in the order of the structure's list, and are given only where an element's atoms differ by 0.05 e or more.", "A Bader charge is not an oxidation state: in a salt it's usually smaller, and in an alloy it also counts how the atoms share the space.", "Our own script averages the atoms' charges, and gives any maximum of the density on a bond between two like atoms of a non-metal or metalloid to those atoms.", "Electrons between the atoms, as in an electride, count as an atom's unless the density has a maximum there.", "The values leave out spin–orbit coupling."], "values": {"mean_charges_e": {"Sr": 1.35, "Ca": 1.34, "Bi": -1.62}, "charges_of_unlike_sites_e": {"Bi1": -1.44, "Bi2": -1.4, "Bi3": -1.92}, "mean_basin_volumes_Å3": {"Sr": 21.9, "Ca": 15.9, "Bi": 52.3}}, "structure": {"cell": {"a": 9.972, "b": 22.169, "c": 6.893}, "sites": [["Sr", "8j", 0.119, 0.1446, 0], ["Sr", "8j", 0.2338, 0.4462, 0], ["Ca", "8g", 0, 0.2979, 0.25], ["Bi", "4a", 0, 0, 0.25], ["Bi", "8j", 0.0804, 0.5844, 0], ["Bi", "8j", 0.1947, 0.7969, 0]], "relaxed_in": "r²SCAN+rVV10", "starting_structure": "a calculated one from the Alexandria database"}, "ground_state": {"method": "r²SCAN+rVV10", "program": "our DFT code", "energy_above_hull_meV_per_atom": 62, "magnetic_order": "none"}, "run_times": {"this_property": ["Our DFT code, r²SCAN+rVV10 single point with Bader charges (22 atoms, 135 k-points): 68 s on 16 vCPUs (Intel Xeon)."]}}